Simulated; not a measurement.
{"formula": "BiSb3S6", "space_group": "P2_1/m", "property": "surface energy and band edges", "of": {"face": "(0 0 1)", "termination": "S, with S at 1.18 Å and Sb at 1.66 Å beneath it as cut"}, "method": {"name": "r²SCAN+rVV10 on a slab, with HSE06 for the band edges that are marked so", "program": "dft", "known_error": "In our tests on ten faces, ionisation energies were on average 0.4 eV off in HSE06 and 0.8 in r²SCAN, and up to 1.1 and 1.7 too low (MgO), and seven faces' affinities 0.3 and 0.4 eV off on average, and up to 0.9 and 1.2; the surface energy is untested."}, "notes": ["Layers, chains or molecules can stay where the learned potential left them, with forces under the limit, so the outer atoms' moves are unsure.", "The cut isn't flat, but goes round some atoms.", "The cut breaks only long contacts, 9.1 Sb–S (3.10 to 3.25 Å) per nm², for the two new faces together.", "The slab is bare and stoichiometric. A learned potential (PET-OMat) chose its cut and starting positions, from which r²SCAN+rVV10 relaxed it, with its middle held. A reconstruction may have been missed.", "The remaining notes are on the crystal's structure and ground state.", "Without spin–orbit coupling, a narrow gap in r²SCAN+rVV10 of a compound of Sb, Te, Hg or Tl can be too wide as well as too narrow.", "With spin–orbit coupling a gap in r²SCAN+rVV10 is usually too narrow, so it needn't be nearer the real one than the gap without."], "caution": "Some of these results are doubtful; see the notes after them.", "structure": {"cell": {"a": 11.314, "b": 3.868, "c": 11.591, "beta": 100.21}, "sites": [["Bi", "2e", 0.1803, 0.25, 0.0144], ["Sb", "2e", 0.3419, 0.25, 0.4112], ["Sb", "2e", 0.5783, 0.25, 0.1589], ["Sb", "2e", 0.9665, 0.25, 0.6916], ["S", "2e", 0.1245, 0.25, 0.4525], ["S", "2e", 0.2715, 0.25, 0.7945], ["S", "2e", 0.62, 0.25, 0.4437], ["S", "2e", 0.6159, 0.25, 0.9572], ["S", "2e", 0.7844, 0.25, 0.7751], ["S", "2e", 0.9591, 0.25, 0.1152]], "relaxed_in": "r²SCAN+rVV10", "starting_structure": "a calculated one from the Alexandria database", "slab": {"atoms": 40, "thickness_A": 22.8, "surface_cell": {"a": 3.87, "b": 11.31, "gamma": 90.0}}}, "values": {"surface_energy_J_per_m2": 0.29, "ionisation_energy_eV": 6.09, "electron_affinity_eV": 5.11, "ionisation_energy_hse06_eV": 6.34, "electron_affinity_hse06_eV": 4.95, "gap_at_face_eV": 0.98, "tensile_surface_stress_averaged_over_directions_N_per_m": 0.1, "outer_atoms_move_out_from_slab_middle_A": {"S": 0.0}}, "ground_state": {"method": "r²SCAN+rVV10", "program": "dft", "energy_above_hull_meV_per_atom": 22, "magnetic_order": "none"}, "notes_on_the_results": {"notes": ["The surface stress isn't converged with thickness: a thinner slab gives 0.4 N/m.", "The values leave out spin–orbit coupling, which takes the crystal's gap from 0.98 to 0.86 eV, and can move both band edges."]}, "run_times": {"this_property": ["The learned potential PET-OMat, first guess at the structure, which DFT may not use (20 atoms): 7 s on 4 vCPUs (AMD EPYC).", "The learned potential PET-OMat, screening and relaxations of candidate slabs, 3 runs (at most 128 atoms): from 45 s (1 face) to 7.8 min (13 faces) on 16 vCPUs (AMD EPYC), summing to 10 min.", "r²SCAN+rVV10 relaxation in a fixed cell, 8 runs (12 k-points, cell with vacuum): from 14 s (20 atoms, 6 steps) to 93 s (60 atoms, 8 steps) on 16 vCPUs (AMD EPYC), summing to 6.1 min.", "r²SCAN+rVV10 single point, 13 runs: from 10 s (20 atoms, 72 k-points) to 91 s (60 atoms, 16 k-points, cell with vacuum) on 16 vCPUs, summing to 6.3 min.", "r²SCAN+rVV10 single point, 2 runs (20 atoms, 10 k-points, cell with vacuum): 17 s each on 4 vCPUs (AMD EPYC).", "r²SCAN+rVV10 single point with band energies, 6 runs: from 8 s (20 atoms, 36 k-points, bands at 1 k-point) to 2.2 min (60 atoms, 16 k-points, bands at 21 k-points, cell with vacuum) on 16 vCPUs, summing to 5.2 min.", "HSE06 single point with band energies (20 atoms, 36 k-points, bands at 4 k-points): 36 s on 32 vCPUs (AMD EPYC).", "HSE06 single point, 4 runs (10 k-points, cell with vacuum): from 3.6 min (20 atoms) to 2.5 h (40 atoms) on 16 vCPUs (AMD EPYC), summing to 3.7 h.", "Together these used 67 vCPU-hours.", "These runs were for 4 cuts of its faces together."]}}